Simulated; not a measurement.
{"formula": "Mg2InAl", "space_group": "I4/mmm", "property": "Bader charges", "method": {"name": "r²SCAN, with Bader's analysis of the density", "program": "our DFT code", "known_error": "In our tests on over 100 crystals, our DFT code's and VASP's mean charges of an element differed by 0.01 e in the median, and by about 0.3 e at most, in perchlorates, where our DFT code's match a calculation with all the electrons."}, "notes": ["A Bader charge is not an oxidation state: in a salt it's usually smaller, and in an alloy it also counts how the atoms share the space.", "Our own script averages the atoms' charges, and gives any maximum of the density on a bond between two like atoms of a non-metal or metalloid to those atoms.", "Electrons between the atoms, as in an electride, count as an atom's unless the density has a maximum there."], "values": {"mean_charges_e": {"Mg": 1.46, "In": -1.68, "Al": -1.25}, "mean_basin_volumes_Å3": {"Mg": 7.4, "In": 36.6, "Al": 31.5}}, "structure": {"cell": {"a": 4.376, "c": 8.654}, "sites": [["Mg", "4d", 0, 0.5, 0.25], ["In", "2a", 0, 0, 0], ["Al", "2b", 0, 0, 0.5]], "relaxed_in": "r²SCAN", "starting_structure": "a calculated one from the Alexandria database"}, "ground_state": {"method": "r²SCAN", "program": "our DFT code", "energy_above_hull_meV_per_atom": 52, "magnetic_order": "none"}, "run_times": {"this_property": ["Our DFT code, r²SCAN single point with Bader charges (4 atoms, 15×15×15 k-mesh): 33 s on 4 vCPUs (Intel Xeon)."]}}